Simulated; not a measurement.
{"formula": "Sc4Ru3Al", "space_group": "R-3m", "property": "surface energy and work function", "of": {"face": "(0 1 -1 2)", "termination": "half a plane of Ru, with 2 Sc at 0.91 Å beneath it as cut"}, "method": {"name": "r²SCAN on a slab", "program": "dft", "known_error": "In our r²SCAN tests, work functions were 0.2 eV too low on average and up to 0.7 (37 faces of 16 crystals), and five elements' mean surface energies within 21% of measurement; compounds' are untested."}, "notes": ["The surface stress is rough: in our test on one face of a metal, it went from 0.8 to 1.9 N/m with the mesh and the thickness.", "The cut leaves half of one plane on each side, and a face that ends in a whole plane can have very different values.", "The cut breaks 27.6 Sc–Ru (2.74 to 2.86 Å), 16.5 Sc–Sc (3.13 to 3.38 Å), 5.5 Ru–Al (3.19 Å) and 5.5 Sc–Al (2.84 Å) bonds per nm², for the two new faces together.", "The slab is bare and stoichiometric. A learned potential (PET-OMat) chose its cut and starting positions, from which r²SCAN relaxed it. A reconstruction may have been missed, and no other thickness was tried."], "caution": "The crystal's structure or ground state is in some doubt; see the notes after the results.", "structure": {"cell": {"a": 4.569, "c": 22.464}, "sites": [["Sc", "6c", 0, 0, 0.1197], ["Sc", "6c", 0, 0, 0.371], ["Ru", "3a", 0, 0, 0], ["Ru", "6c", 0, 0, 0.2468], ["Al", "3b", 0, 0, 0.5]], "relaxed_in": "r²SCAN", "starting_structure": "a guess, made by putting other elements into another crystal's structure, and relaxing or resizing it with learned potentials", "slab": {"atoms": 24, "thickness_A": 11.2, "surface_cell": {"a": 4.57, "b": 7.94, "gamma": 90.0}}}, "values": {"surface_energy_J_per_m2": 2.01, "work_function_eV": 3.72, "tensile_surface_stress_averaged_over_directions_N_per_m": 2.1, "outer_atoms_move_out_from_slab_middle_A": {"Ru": -0.39}}, "ground_state": {"method": "r²SCAN", "program": "dft", "energy_above_hull_meV_per_atom": 3, "magnetic_order": "none"}, "notes_on_the_results": {"notes": ["Another cut of this face gives 2.07 J/m², as the mean of its two sides.", "Another cut of this face gives 1.98 J/m², as the mean of its two sides.", "The remaining notes are on the crystal's structure and ground state.", "Learned potentials relaxed some other structures of this formula and put them higher, and DFT didn't calculate them, so one may still be lower."]}, "run_times": {"this_property": ["The learned potential PET-OMat, first guess at the structure, which DFT may not use (8 atoms): 7 s on 4 vCPUs (AMD EPYC).", "The learned potential PET-OMat, screening and relaxations of candidate slabs, 3 runs (at most 112 atoms): from 40 s (1 face) to 4.2 min (14 faces) on 16 vCPUs (AMD EPYC), summing to 5.7 min.", "r²SCAN relaxation in a fixed cell, 7 runs (cell with vacuum): from 19 s (16 atoms, 64 k-points, 5 steps) to 6.0 min (48 atoms, 20 k-points, 12 steps) on 16 vCPUs (Intel Xeon), summing to 14 min.", "r²SCAN single point, 10 runs: from 41 s (24 atoms, 84 k-points, cell with vacuum) to 2.9 min (48 atoms, 42 k-points, cell with vacuum) on 16 vCPUs (Intel Xeon), summing to 13 min.", "r²SCAN single point, 3 runs: from 41 s (16 atoms, 144 k-points, cell with vacuum) to 1.8 min (8 atoms, 1,428 k-points) on 4 vCPUs (Intel Xeon), summing to 3.4 min.", "Together these used 9.0 vCPU-hours.", "These runs were for 7 cuts of its faces together."]}}